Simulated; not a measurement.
{"formula": "NaBiP4O12", "space_group": "P2_1/c", "property": "orbital make-up of the electronic states", "method": {"name": "r²SCAN, with Löwdin's projections of the states", "program": "our DFT code", "known_error": "In our tests on 61 crystals, our DFT code and VASP agreed within 0.05 eV on a centre and 1 point on a share nine times in ten, but another choice of orbitals often changes a share by 10 to 60% of itself, and typically moves a centre by 0.1 eV, or by 0.3 for an early metal's d and 0.7 for a metal's p."}, "notes": ["Our DFT code projects the states on free atoms' orbitals, made orthogonal by Löwdin's method, and our own script averages over energy, so counts and shares are approximate.", "A shell's centre is the mean energy of the middle 80% of its filled states, over all its element's atoms, and its marks are the means around their 10% and 90% points. Its count includes its share of the bonds, so a formally empty shell has one too.", "Energies are from the valence-band top, and states are counted down to −12 eV, or −17 for Bi 6s. A shell may have gaps between its marks, so its centre is a mean and needn't be a level. Weight in a distant band can pull a mark far out, and the centre too.", "The shares of the highest filled and the lowest empty state are means over any states that are degenerate with them. Those within 0.3 eV can differ, since a flatter band nearby can outweigh that state.", "The rest of the states lies in shells that aren't named, such as most elements' outer s, or in no orbital, as between the atoms. Most metals' empty p shells aren't projected on, so their neighbours' counts and shares take in part of that weight.", "These states are calculated without spin–orbit coupling, which would split Bi 6p.", "The remaining notes are on the crystal's structure and ground state.", "With spin–orbit coupling a gap in r²SCAN is usually too narrow, so it needn't be nearer the real one than the gap without."], "caution": "Some of these results are doubtful; see the notes after them.", "values": {"filled_shells": {"Bi 6s": {"electrons_per_atom": 1.9, "centre_eV": -7.13, "lower_mark_eV": -9.8, "upper_mark_eV": -0.5}, "Bi 6p": {"electrons_per_atom": 1.1, "centre_eV": -4.61, "lower_mark_eV": -6.2, "upper_mark_eV": -1.6}, "P 3p": {"electrons_per_atom": 1.1, "centre_eV": -5.63, "lower_mark_eV": -10.0, "upper_mark_eV": -1.9}, "O 2p": {"electrons_per_atom": 5.0, "centre_eV": -2.79, "lower_mark_eV": -7.3, "upper_mark_eV": -0.5}}, "shares_within_0.3_eV_of_the_valence_band_top_percent": {"O 2p": 89, "Bi 6s": 7, "P 3p": 1, "the rest": 3}, "shares_within_0.3_eV_of_the_conduction_band_bottom_percent": {"Bi 6p": 69, "O 2p": 7, "P 3p": 5, "the rest": 19}, "shares_of_the_highest_filled_state_percent": {"O 2p": 85, "Bi 6s": 11, "P 3p": 1, "the rest": 3}, "shares_of_the_lowest_empty_state_percent": {"Bi 6p": 69, "O 2p": 6, "P 3p": 4, "the rest": 21}}, "structure": {"cell": {"a": 7.198, "b": 13.114, "c": 12.194, "beta": 125.76}, "sites": [["Na", "4e", 0.0656, 0.2209, 0.0637], ["Bi", "4e", 0.4634, 0.2171, 0.976], ["P", "4e", 0.0073, 0.6014, 0.2595], ["P", "4e", 0.1156, 0.6142, 0.7363], ["P", "4e", 0.3418, 0.6299, 0.1961], ["P", "4e", 0.4253, 0.0883, 0.6978], ["O", "4e", 0.0741, 0.5127, 0.7895], ["O", "4e", 0.0905, 0.1452, 0.8989], ["O", "4e", 0.0978, 0.6267, 0.171], ["O", "4e", 0.192, 0.6066, 0.4081], ["O", "4e", 0.2001, 0.1655, 0.2898], ["O", "4e", 0.2122, 0.689, 0.8486], ["O", "4e", 0.302, 0.5797, 0.7122], ["O", "4e", 0.3186, 0.7134, 0.1055], ["O", "4e", 0.336, 0.1601, 0.5825], ["O", "4e", 0.3483, 0.524, 0.1334], ["O", "4e", 0.3577, 0.1057, 0.791], ["O", "4e", 0.4712, 0.1337, 0.1565]], "relaxed_in": "r²SCAN", "starting_structure": "a calculated one from the Materials Project"}, "ground_state": {"method": "r²SCAN", "program": "our DFT code", "energy_above_hull_meV_per_atom": 0, "magnetic_order": "none"}, "notes_on_the_results": {"notes": ["What a shell has below the lowest energy that is counted, as in the 2s bands of N, O and F, is left out, so its count can be short. That limit may run through a band here, so the marks and centres of P 3p may depend on it.", "The remaining notes are on the crystal's structure and ground state.", "The ground state's band edges weren't searched for again with spin–orbit coupling, so its gap with that may be too wide.", "Without spin–orbit coupling, a wide gap in r²SCAN of an oxide of Bi is typically within about 10% of the measured edge of absorption."]}, "run_times": {"this_property": ["Our DFT code, r²SCAN single point with density of states (72 atoms, 36 k-points, 240-point k-mesh for the density of states): 5.0 min on 16 vCPUs (AMD EPYC)."]}}